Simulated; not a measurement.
{"title": "HI replacing OH on (*O)₃Si(OH), on amorphous SiO₂ with 4.1 OH per nm², at site 1", "sort": "exchange of an end group", "process": "chemical etching, by neutral molecules or atoms in a vacuum, with no ions, light or solvent", "equation": "(*O)₃Si(OH) + HI(g) → (*O)₃SiI + H₂O(g)", "notation": "A star marks an atom that is bound to the rest of the solid, a dot a dangling bond, and (g) one molecule or atom in the gas.", "surface": "amorphous SiO₂ with 4.1 OH per nm². The values are those of this slab's site 1 alone, and a glass's other sites can differ widely, even with the same formula.", "molecules": ["HI, hydrogen iodide"], "series": [{"series": "A molecule breaks one of a surface atom's bonds (the proton's relay: none; the surface: amorphous SiO₂ with 4.1 OH per nm²; the site: 1; the bond: to OH; the atom's end groups: (OH); the atom's bonds to the solid: 3)", "what_changes": "the etchant", "here": "HI"}, {"series": "A molecule breaks one of a surface atom's bonds (the etchant: HI; the proton's relay: none; the atom's end groups: (OH); the atom's bonds to the solid: 3; the kind of bond: an end group's)", "what_changes": "the surface and its site", "here": "amorphous SiO₂ with 4.1 OH per nm²; site 1; (*O)₃Si(OH); bond to OH"}], "method": {"slab": "The slab was cut from a glass that the learned potential PET-MAD-S 1.6 quenched from the melt, and that r²SCAN+rVV10 relaxed to zero stress. Its lower part is held, and the cut bonds there are capped with H or OH. That potential chose which silanols to condense, and annealed the top, and r²SCAN+rVV10 then chose among several forms. For this record DFT relaxed all but the 34 held atoms of the slab's 101 (Si₂₉H₁₂O₆₀), in a periodic cell of 12.05 by 12.04 Å at 91° (1.45 nm²) that is 27.5 Å high.", "dft": "Plane-wave PAW DFT, with a cutoff of 540 eV (around which the plane waves fade out), the Γ point alone, Gaussian smearing of 0.01 eV and a dipole correction. Each gas is one molecule in a box, at the same cutoff. Structures were converged on r²SCAN+rVV10's own forces, to 0.03 eV/Å unless a doubt says otherwise, by our optimiser, in which a learned potential only chooses the next point. Each energy is then a single point with a search for lower electronic states, magnetic ones included. The values in HSE06-D3(BJ), rev-vdW-DF2, RPBE and ωB97M-V are such single points on r²SCAN+rVV10's structures, and not those methods' own minima or saddles. RPBE has no dispersion term, so can put a state that dispersion binds, as it does a large adsorbed molecule, far too high. The values on a finer k-mesh are single points on the same structures.", "search": "Paths were searched with the potential PET-MAD (PET-MAD-S 1.6, learned from r²SCAN without spin), with D3(BJ) added. From 1 choice of reacting atoms it relaxed 156 poses with the bonds half made, tried to climb from 8 of them to saddles, and drove the bonds from 16 other starts, and found 18 paths, repeats included. 4 of the lowest paths were then tried in DFT. Each saddle has a negative curvature in DFT, and was followed down on both sides. A lower path, or another reaction altogether, may exist. Any barrier between the gas and the path's start wasn't searched for in DFT. Beside those counts, a second search from 25 new starts, with another learned potential, offered DFT two further paths. The lowest product was also sought by a second search, from new starts. Adsorbed forms were then sought again, by 114 relaxations on PET-MAD, this time also keeping those in which a proton passes to a base. DFT relaxed none of the new forms. ", "clusters": "A value “on a cluster” is the slab's in ωB97M-V, plus the named method's less ωB97M-V's on H5IO4Si, which is cut from each structure around the reacting atoms, with H on its 3 cut bonds. A gas is its own cluster. Those runs are the DFT code's, all-electron and scalar-relativistic, with the functionals in x2c-TZVPPall with added diffuse functions, and with no counterpoise correction. CCSD(T) is on restricted Hartree–Fock orbitals, with a frozen core and frozen natural orbitals, in x2c-TZVPPall, and MP2 adds the step to x2c-QZVPPall with diffuse functions, without extrapolating. Whatever the cluster leaves out, such as most of a molecule's binding by dispersion, stays the hybrid's. As a test of the cut, the change from r²SCAN+rVV10 to ωB97M-V in the reaction energy differs by 0.05 eV between cluster and slab, or 7% of that value.", "zero_point_terms": "They are harmonic, from the vibrations of 8 atoms at and around the reacting bonds, with all the others held.", "warnings": "The optimiser's points go through the program's interface for dynamics, which can warn of a trajectory's energy whenever the search jumps to an unrelated structure. A real change of electronic state at a given structure shows against its single point, and is then listed as a doubt."}, "known_errors": ["Where 17 saddles from the same search were set against experiments, mostly for small molecules on silicon and metals, r²SCAN+rVV10's energy from the gas was off by 0.38 eV on average (70% of their mean size), and too low in 16. Against seven measured activation energies of eliminations from silanes, halodisilanes and germanes in the gas, r²SCAN+rVV10 with zero-point terms was off by 0.18 eV on average (8%), and missed our mark on the changes between like reactions (0.28 eV off, or about 100% of their mean size). On those molecules ωB97M-V (7%) and CCSD(T) (5%) met our marks. The highest step of one atom's removal didn't predict the measured activation energies of eight whole etches of Si and SiO₂, and missed our mark. Three of those, all by halogens or their atoms, had a stage for which no path to a stable product was found, and the other five were off by 0.8 eV on average (about 80%).", "In a random 44 steps with a whole barrier, a harder search from another seed moved that by a mean 0.04 eV (3%), and lowered no highest saddle by over 0.05 eV, but in two it found only a barrier 0.3 or 0.5 eV (5 or 48%) higher. Of eight with a partial or stray path, it lowered one by 1.05 eV (75% of those barriers' mean). Of 11 with no barrier, it gave a saddle in one. ", "Energies are electronic ones, extrapolated to no smearing, with no zero-point, thermal or entropy terms and no spin–orbit coupling. They hold for this slab and coverage, and the slab's size wasn't varied for this case.", "A lower adsorbed form may still lie nearby. "], "doubts": ["This is one patch of 1.5 nm² of one glass, whose sites differ from each other and from other patches'. It has strained small rings, and hollows about 5 Å deep.", "Some of these results are doubtful; see the notes after them."], "reacting_bonds": {"mechanism_searched": "The reacting Si atom gains I, and the O atom from which it parts gains H.", "site_and_mechanism": "directly", "bonds_to_form": ["Si74–I102", "O98–H103"], "bonds_to_break": ["I102–H103", "Si74–O98"]}, "outcome": "One saddle was found on the path. The step's largest rise is from intermediate 1 to the products apart. ", "values": [{"quantity": "barrier, for a part of the step", "definition": "The energy of the saddle less that of intermediate 1. Each method takes its own largest such value, among the sound states that it calculated, so in CCSD(T) on a cluster, rev-vdW-DF2, RPBE and ωB97M-V it's from the path's start to the saddle.", "eV": {"r²SCAN+rVV10": 0.95, "CCSD(T) on a cluster": 1.05, "HSE06-D3(BJ)": 0.95, "rev-vdW-DF2": 0.93, "RPBE": 1.03, "ωB97M-V": 0.91, "r²SCAN+rVV10 on a finer k-mesh": 0.95}, "agreement": "The slab's 4 methods with dispersion span 0.04 eV, or 4% of r²SCAN+rVV10's value.", "zero_point_term_to_add_eV": {"r²SCAN+rVV10": 0.07}}, {"quantity": "saddle's energy from the gas, for a part of the step", "definition": "The energy of the saddle less that of the reactants apart. It's negative where the saddle lies below the gas's level.", "eV": {"r²SCAN+rVV10": 0.51, "CCSD(T) on a cluster": 0.78, "HSE06-D3(BJ)": 0.49, "rev-vdW-DF2": 0.56, "RPBE": 0.98, "ωB97M-V": 0.63, "r²SCAN+rVV10 on a finer k-mesh": 0.51}, "agreement": "The slab's 4 methods with dispersion agree on the sign, and span 0.14 eV, or 27% of r²SCAN+rVV10's value. RPBE, without dispersion, has the same sign as r²SCAN+rVV10.", "zero_point_term_to_add_eV": {"r²SCAN+rVV10": 0.16}}, {"quantity": "reverse barrier, for a part of the step", "definition": "The energy of the saddle less that of the path's end.", "eV": {"r²SCAN+rVV10": 0.36, "CCSD(T) on a cluster": 0.62, "HSE06-D3(BJ)": 0.41, "rev-vdW-DF2": 0.37, "RPBE": 0.36, "ωB97M-V": 0.51, "r²SCAN+rVV10 on a finer k-mesh": 0.36}, "agreement": "The slab's 4 methods with dispersion span 0.15 eV, or 42% of r²SCAN+rVV10's value.", "zero_point_term_to_add_eV": {"r²SCAN+rVV10": 0.03}}, {"quantity": "largest rise", "definition": "Each method's own largest rise from one state to a later one, between the reactants and the products, among the states that it calculated. In r²SCAN+rVV10 it's from intermediate 1 to the products apart.", "eV": {"r²SCAN+rVV10": 1.19, "CCSD(T) on a cluster": 1.05, "HSE06-D3(BJ)": 1.1, "rev-vdW-DF2": 1.12, "RPBE": 1.03, "ωB97M-V": 0.98, "r²SCAN+rVV10 on a finer k-mesh": 1.19}, "agreement": "The slab's 4 methods with dispersion span 0.21 eV, or 18% of r²SCAN+rVV10's value.", "zero_point_term_to_add_eV": {"r²SCAN+rVV10": -0.05}}, {"quantity": "adsorption energy", "definition": "The energy of intermediate 1 less that of the reactants apart. It's negative where the gas binds, and includes a proton's move to a base. Only places near the reacting sites were searched.", "eV": {"r²SCAN+rVV10": -0.43, "CCSD(T) on a cluster": -0.11, "HSE06-D3(BJ)": -0.46, "rev-vdW-DF2": -0.32, "RPBE": 0.1, "ωB97M-V": -0.22, "r²SCAN+rVV10 on a finer k-mesh": -0.43}, "agreement": "The slab's 4 methods with dispersion agree on the sign, and span 0.24 eV, or 56% of r²SCAN+rVV10's value. RPBE, without dispersion, has the opposite sign to r²SCAN+rVV10.", "zero_point_term_to_add_eV": {"r²SCAN+rVV10": 0.09}}, {"quantity": "reaction energy", "definition": "The energy of the products apart less that of the reactants apart. It's negative where the step releases energy. The surface after was relaxed from this path's end, and may not be in its lowest form.", "eV": {"r²SCAN+rVV10": 0.76, "CCSD(T) on a cluster": 0.74, "HSE06-D3(BJ)": 0.63, "rev-vdW-DF2": 0.75, "RPBE": 0.77, "ωB97M-V": 0.7, "r²SCAN+rVV10 on a finer k-mesh": 0.76}, "agreement": "The slab's 4 methods with dispersion agree on the sign, and span 0.13 eV, or 17% of r²SCAN+rVV10's value. RPBE, without dispersion, has the same sign as r²SCAN+rVV10.", "zero_point_term_to_add_eV": {"r²SCAN+rVV10": 0.04}}, {"quantity": "reaction energy before anything leaves", "definition": "The energy of the path's end less that of the reactants apart.", "eV": {"r²SCAN+rVV10": 0.16, "CCSD(T) on a cluster": 0.16, "HSE06-D3(BJ)": 0.08, "rev-vdW-DF2": 0.19, "RPBE": 0.62, "ωB97M-V": 0.12, "r²SCAN+rVV10 on a finer k-mesh": 0.16}, "agreement": "The slab's 4 methods with dispersion agree on the sign, and span 0.11 eV, or 69% of r²SCAN+rVV10's value. RPBE, without dispersion, has the same sign as r²SCAN+rVV10.", "zero_point_term_to_add_eV": {"r²SCAN+rVV10": 0.13}}, {"quantity": "desorption energy of what leaves", "definition": "The energy of the products apart less that of the path's end. It includes the surface's relaxation afterwards, and no barrier to it was searched for.", "eV": {"r²SCAN+rVV10": 0.6, "CCSD(T) on a cluster": 0.58, "HSE06-D3(BJ)": 0.56, "rev-vdW-DF2": 0.56, "RPBE": 0.15, "ωB97M-V": 0.58, "r²SCAN+rVV10 on a finer k-mesh": 0.6}, "agreement": "The slab's 4 methods with dispersion agree on the sign, and span 0.04 eV, or 7% of r²SCAN+rVV10's value. RPBE, without dispersion, has the same sign as r²SCAN+rVV10.", "zero_point_term_to_add_eV": {"r²SCAN+rVV10": -0.09}}], "notes": ["Where two minima follow each other on the path, the saddle between them wasn't located. They can differ in conformation or in bonding.", "No saddle was located between the path's start and intermediate 1. But a chain of 16 DFT points joins them, in steps of at most 0.45 Å for an atom and 0.15 Å for a bond, and in r²SCAN+rVV10 its top lies at -0.01 eV, against +0.51 eV for the saddle.", "A separate search over sites and conformers found no product of this equation alone that lies more than 0.05 eV below this path's.", "No rate is given, since the barrier or the vibrations that were calculated don't support one."], "states": {"about": "All of these are r²SCAN+rVV10's, unless a key names another method. An atom's number is its place in the cell, and a bonded neighbour is any atom within about 1.3 times the sum of the covalent radii, which at a saddle can be a mere contact. Energies count from the surface before the step, with any arriving gas far away. An imaginary wavenumber is from DFT's curvature along a direction that the optimiser's model gave, so its size is a lower limit. Stiff vibrations are the harmonic ones above 1300 cm⁻¹, of the atoms around the reacting bonds alone. A slab's gap and edges are those of the whole thin slab at its k-points, surface states and underside included, so they aren't the material's own. Where a molecule has no bound empty level, its LUMO is a state of its box. The dipole is the whole cell's, and is positive where its positive end is on top.", "in_order": [{"state": "the surface before the step", "is": "a minimum", "lengths_Å": {"Si74–O98": 1.59}, "stiff_vibrations_per_cm": [3478], "bonded_neighbours_Å": {"Si74": "O98 1.59, O77 1.61, O78 1.64, O63 1.65", "O98": "H99 0.98, Si74 1.59"}, "bader_charges_e": {"Si74": 3.35, "O98": -1.49}, "gap_eV": {"r²SCAN+rVV10": 6.22, "HSE06-D3(BJ)": 7.34}, "band_edges_from_the_vacuum_eV": {"r²SCAN+rVV10": {"highest_filled": -8.15, "lowest_empty": -1.93}, "HSE06-D3(BJ)": {"highest_filled": -9.09, "lowest_empty": -1.75}}, "dipole_e_Å": -0.49}, {"state": "the arriving gas", "is": "a molecule of HI", "lengths_Å": {"I102–H103": 1.61}, "stiff_vibrations_per_cm": [2322], "bonded_neighbours_Å": {"I102": "H103 1.61", "H103": "I102 1.61"}, "bader_charges_e": {"I102": 0.06, "H103": -0.06}, "homo_lumo_gap_eV": {"r²SCAN+rVV10": 5.62, "HSE06-D3(BJ)": 6.19}}, {"state": "the path's start", "is": "a minimum", "energy_eV": -0.41, "lengths_Å": {"Si74–I102": 4.36, "O98–H103": 1.68, "I102–H103": 1.68, "Si74–O98": 1.62}, "stiff_vibrations_per_cm": [1717, 3214], "bonded_neighbours_Å": {"Si74": "O77 1.61, O98 1.62, O78 1.63, O63 1.64", "O98": "H99 0.99, Si74 1.62", "I102": "H103 1.68", "H103": "I102 1.68"}, "bader_charges_e": {"Si74": 3.35, "O98": -1.46, "I102": -0.15, "H103": 0.14, "sum over the atoms from the gas": -0.02}, "gap_eV": {"r²SCAN+rVV10": 5.16, "HSE06-D3(BJ)": 5.85}, "dipole_e_Å": -0.62}, {"state": "intermediate 1", "is": "a minimum", "energy_eV": -0.43, "lengths_Å": {"Si74–I102": 4.29, "O98–H103": 1.05, "I102–H103": 2.19, "Si74–O98": 1.67}, "stiff_vibrations_per_cm": [1651, 1836, 2420], "bonded_neighbours_Å": {"Si74": "O77 1.60, O78 1.61, O63 1.63, O98 1.67", "O98": "H103 1.05, H99 1.08, Si74 1.67", "I102": "none", "H103": "O98 1.05"}, "bader_charges_e": {"Si74": 3.35, "O98": -1.41, "I102": -0.63, "H103": 0.58}, "gap_eV": {"r²SCAN+rVV10": 4.39, "HSE06-D3(BJ)": 5.02}, "dipole_e_Å": -1.04}, {"state": "the saddle", "is": "a saddle", "energy_eV": 0.51, "lengths_Å": {"Si74–I102": 2.96, "O98–H103": 0.98, "I102–H103": 2.52, "Si74–O98": 1.82}, "angles_deg": {"H103–I102–Si74": 49, "O98–Si74–I102": 75, "I102–H103–O98": 113, "Si74–O98–H103": 109}, "imaginary_wavenumber_per_cm": 62, "stiff_vibrations_per_cm": [1653, 2557, 3532], "bonded_neighbours_Å": {"Si74": "O77 1.61, O78 1.65, O63 1.65, O98 1.82, I102 2.96", "O98": "H103 0.98, H99 1.03, Si74 1.82", "I102": "Si74 2.96", "H103": "O98 0.98"}, "bader_charges_e": {"Si74": 3.19, "O98": -1.35, "I102": -0.61, "H103": 0.62}, "gap_eV": {"r²SCAN+rVV10": 4.45, "HSE06-D3(BJ)": 5.11}, "dipole_e_Å": -0.63}, {"state": "intermediate 2", "is": "a minimum", "energy_eV": 0.48, "lengths_Å": {"Si74–I102": 2.68, "O98–H103": 0.97, "I102–H103": 2.76, "Si74–O98": 1.93}}, {"state": "the path's end", "is": "a minimum", "energy_eV": 0.16, "lengths_Å": {"Si74–I102": 2.42, "O98–H103": 0.97, "I102–H103": 5.11, "Si74–O98": 4.06}, "stiff_vibrations_per_cm": [1643, 3712, 3800], "bonded_neighbours_Å": {"Si74": "O77 1.61, O78 1.62, O63 1.66, I102 2.42", "O98": "H103 0.97, H99 0.97", "I102": "Si74 2.42", "H103": "O98 0.97"}, "bader_charges_e": {"Si74": 3.14, "O98": -1.18, "I102": -0.61, "H103": 0.6}, "gap_eV": {"r²SCAN+rVV10": 4.9, "HSE06-D3(BJ)": 5.61}, "dipole_e_Å": -0.52}, {"state": "the surface after the step", "is": "a minimum", "lengths_Å": {"Si74–I102": 2.45}, "bonded_neighbours_Å": {"Si74": "O77 1.61, O78 1.62, O63 1.64, I102 2.45", "I102": "Si74 2.45"}, "bader_charges_e": {"Si74": 3.16, "I102": -0.62}, "gap_eV": {"r²SCAN+rVV10": 5.38, "HSE06-D3(BJ)": 6.05}, "band_edges_from_the_vacuum_eV": {"r²SCAN+rVV10": {"highest_filled": -7.02, "lowest_empty": -1.64}, "HSE06-D3(BJ)": {"highest_filled": -7.52, "lowest_empty": -1.47}}, "dipole_e_Å": -0.23}, {"state": "the leaving gas", "is": "a molecule of H₂O", "lengths_Å": {"O98–H103": 0.96}, "stiff_vibrations_per_cm": [1642, 3812, 3913], "bonded_neighbours_Å": {"O98": "H99 0.96, H103 0.96", "H103": "O98 0.96"}, "bader_charges_e": {"O98": -1.14, "H103": 0.57}, "homo_lumo_gap_eV": {"r²SCAN+rVV10": 7.22, "HSE06-D3(BJ)": 7.97}}]}, "structures": {"about": "Positions in Å of the reacting groups and the atoms that hold them, with the vacuum along +z. The minima and saddles are r²SCAN+rVV10's. The slab is periodic in its plane, so two bonded atoms may be printed a cell apart.", "the path's start": "O63 7.14 2.77 13.52; Si74 7.40 1.85 14.85; O77 6.25 0.73 14.95; O78 8.78 0.97 14.86; O98 7.33 2.81 16.15; H99 7.53 3.76 15.96; I102 9.80 2.66 18.39; H103 8.50 2.63 17.33", "the saddle": "O63 7.18 2.74 13.51; Si74 7.35 1.88 14.91; O77 6.20 0.76 15.06; O78 8.68 0.94 14.66; O98 6.43 3.23 15.71; H99 7.02 4.07 15.64; I102 8.54 2.14 17.60; H103 6.38 3.04 16.67", "the path's end": "O63 7.02 2.83 13.51; Si74 7.32 1.90 14.85; O77 6.16 0.78 14.83; O78 8.72 1.09 14.83; O98 5.04 5.15 13.97; H99 5.47 4.34 13.65; I102 6.99 3.03 16.96; H103 4.72 5.60 13.17"}, "notes_on_the_results": {"doubts": ["Si74–O98 parted between intermediate 2 and the path's end, where no saddle was located, so the saddles given are those of other parts of the step.", "On a stretch with no located saddle, a chain of DFT points rose 0.19 eV further than to any saddle that is given, so a higher saddle may lie there.", "Another proposed path, which might be lower, came to nothing in DFT. The path has a hump, at which no saddle was found."]}, "run_times": ["search for the step's paths with the learned potential PET-MAD and D3(BJ) (103 atoms): 6,032 s on 16 vCPUs (AMD EPYC).", "starts for a second search with the learned potential PET-MAD and D3(BJ) (103 atoms): 595 s on 8 vCPUs (AMD EPYC).", "searches for saddles and their ends with a learned potential, and not DFT (103 atoms): 91 s on one shared H100.", "single points on a second search's paths with the learned potential PET-MAD and D3(BJ) (103 atoms): 226 s on 4 vCPUs (AMD EPYC).", "r²SCAN+rVV10 relaxation, with the learned potential PET-MAD choosing the steps, 12 runs (100 to 103 atoms): 42 to 136 s each on 16 vCPUs (AMD EPYC, AMD EPYC 9755, Intel Xeon).", "r²SCAN+rVV10 single point, with a search for lower electronic states, 22 runs (100 to 103 atoms): 41 to 241 s each on 16 vCPUs (AMD EPYC, AMD EPYC 9755, Intel Xeon, Intel Xeon 6975P-C).", "r²SCAN+rVV10 relaxation of a molecule in the DFT code, with the learned potential PET-MAD choosing the steps, 3 runs (2 to 3 atoms): 12 to 41 s each on 8 vCPUs (AMD EPYC, AMD EPYC 9755).", "r²SCAN+rVV10 single point of a molecule in the DFT code, with a search for lower electronic states, 6 runs (2 to 3 atoms): 15 to 32 s each on 8 vCPUs (AMD EPYC, AMD EPYC 9755).", "r²SCAN+rVV10 search for saddles and their ends in the DFT code, with the learned potential PET-MAD choosing the steps (103 atoms): 6,898 s on 16 vCPUs (Intel Xeon).", "search for the lowest product with the learned potential PET-MAD and D3(BJ) (103 atoms): 294 s on 16 vCPUs (Intel Xeon).", "first guesses at the step's saddles with the learned potential PET-MAD and D3(BJ) (103 atoms): 487 s on 16 vCPUs (AMD EPYC).", "relaxations with a learned potential, and not DFT (100 atoms): 34 s on one shared H100.", "checks of the proposed structures with the learned potential PET-MAD and D3(BJ) (103 atoms): 64 s on 8 vCPUs (AMD EPYC).", "rev-vdW-DF2 single point of a molecule in the DFT code, with a search for lower electronic states, 3 runs (2 to 3 atoms): 14 to 26 s each on 8 vCPUs (AMD EPYC, Intel Xeon).", "RPBE single point of a molecule in the DFT code, with a search for lower electronic states, 3 runs (2 to 3 atoms): 9 to 18 s each on 8 vCPUs (AMD EPYC, Intel Xeon).", "HSE06-D3(BJ) single point of a molecule in the DFT code, with a search for lower electronic states, 3 runs (2 to 3 atoms): 14 to 15 s each on 8 vCPUs (AMD EPYC).", "ωB97M-V single point of a molecule in the DFT code, with a search for lower electronic states, 3 runs (2 to 3 atoms): 33 to 48 s each on 8 vCPUs (AMD EPYC).", "rev-vdW-DF2 single point, with a search for lower electronic states, 2 runs (101 to 103 atoms): 29 to 82 s each on 16 vCPUs (AMD EPYC, AMD EPYC 9755).", "RPBE single point, with a search for lower electronic states, 2 runs (101 to 103 atoms): 31 to 46 s each on 16 vCPUs (AMD EPYC, AMD EPYC 9755).", "HSE06-D3(BJ) single point, with a search for lower electronic states (101 atoms): 15 s on one H200.", "ωB97M-V single point, with a search for lower electronic states (101 atoms): 22 s on one H200.", "rev-vdW-DF2 single points on 4 structures in the DFT code, with a search for lower electronic states, 2 runs (103 atoms): 243 to 279 s each on 16 vCPUs (Intel Xeon).", "RPBE single points on 4 structures in the DFT code, with a search for lower electronic states, 2 runs (103 atoms): 82 to 141 s each on 16 vCPUs (AMD EPYC).", "HSE06-D3(BJ) single points on 4 structures in the DFT code, with a search for lower electronic states (103 atoms): 44 s on one H200.", "ωB97M-V single points on 4 structures in the DFT code, with a search for lower electronic states (103 atoms): 86 s on one H200.", "r²SCAN+rVV10 single points on 4 structures in the DFT code, with a search for lower electronic states, 2 runs (103 atoms): 349 to 532 s each on 16 vCPUs (AMD EPYC).", "r²SCAN+rVV10 force constants by finite differences in the DFT code, 10 runs (100 to 103 atoms): 200 to 854 s each on 16 vCPUs (AMD EPYC, AMD EPYC 9755, Intel Xeon).", "r²SCAN+rVV10 force constants by finite differences in the DFT code, 3 runs (2 to 3 atoms): 31 to 48 s each on 8 vCPUs (AMD EPYC).", "r²SCAN+rVV10 search for a saddle and its ends in the DFT code, with the learned potential PET-MAD choosing the steps, 3 runs (103 atoms): 110 to 445 s each on 16 vCPUs (AMD EPYC 9755).", "r²SCAN+rVV10 chain of points between two minima in the DFT code, with the learned potential PET-MAD choosing the steps, 2 runs (103 atoms): 325 to 1,523 s each on 16 vCPUs (AMD EPYC 9755, Intel Xeon 6975P-C).", "HSE06-D3(BJ) single points on 4 structures in the DFT code, with a search for lower electronic states (103 atoms): 56 s on one H100.", "ωB97M-V single points on 4 structures in the DFT code, with a search for lower electronic states (103 atoms): 130 s on one H100.", "HSE06-D3(BJ) single point, with a search for lower electronic states (103 atoms): 17 s on one H100.", "ωB97M-V single point, with a search for lower electronic states (103 atoms): 30 s on one H100.", "search for adsorbed complexes with the learned potential PET-MAD and D3(BJ) (103 atoms): 817 s on 16 vCPUs (AMD EPYC).", "single points of a molecule or a capped cluster in HSE06-D3(BJ), ωB97M-V, r²SCAN+rVV10, in a triple-zeta basis, in the DFT code, 8 runs (2 to 11 atoms): 4 to 8 s each on 8 vCPUs (AMD EPYC).", "CCSD(T) of a molecule or a capped cluster in a triple-zeta basis, with MP2 in a quadruple-zeta one, in the DFT code, 3 runs (2 to 9 atoms): 3 to 36 s each on 8 vCPUs (AMD EPYC).", "CCSD(T) of a molecule or a capped cluster in a triple-zeta basis, with MP2 in a quadruple-zeta one, in the DFT code, 5 runs (8 to 11 atoms): 30 to 48 s each on 16 vCPUs (AMD EPYC 9755)."]}